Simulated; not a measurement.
{"formula": "La2O2S", "space_group": "P-3m1", "property": "an insulator's quasiparticle gap, as photoemission measures it", "method": {"name": "G₀W₀, starting from the crystal as relaxed in r²SCAN", "program": "dft", "settings": {"start": "PBE"}, "as_run": ["G₀W₀ from PBE, by the DFT code, on the structure that r²SCAN relaxed in the DFT code, with the screening's full dependence on frequency and without spin–orbit coupling or phonons. G₀W₀'s gap includes the effect of the self-energy's off-diagonal terms."], "by_quantity": ["band gap, least direct gap: G₀W₀ from PBE"], "in_general": "One step of many-body perturbation theory corrects a starting functional's band edges for screened exchange and correlation. Excitons, phonons and spin–orbit coupling, which usually lower absorption edges, are left out. Started from r²SCAN it averaged 0.1 eV above 24 simple solids' measured gaps, and started from HSE06 0.3, scattering by 0.2. Those tests extrapolated the basis, where this calculation takes the DFT code's correction for it, and their errors needn't hold where compact d or f levels form a band edge. None of these tests had the self-energy's off-diagonal terms. The DFT code calculates the quasiparticle levels. Our own scripts extrapolate them in k-points, apply the DFT code's correction for the incomplete basis and the effect of its off-diagonal terms, interpolate the corrections onto the crystal's denser bands, and for heavy atoms may estimate spin–orbit coupling from its effect in r²SCAN.", "caveats": ["One step of GW depends on its start. From PBE it usually leaves gaps too narrow, most with shallow filled d levels, or where it more than doubles PBE's gap."]}, "caution": "Some of these results are doubtful; see the notes after them.", "values": {"band_gap_by_G₀W₀_from_PBE_in_eV": 4.42, "least_direct_gap_by_G₀W₀_from_PBE_in_eV": 4.74, "excess_of_the_least_direct_gap_over_the_band_gap_by_G₀W₀_from_PBE_in_eV": 0.33}, "structure": {"cell": {"a": 4.059, "c": 6.963}, "sites": [["La", "2d", "1/3", "2/3", 0.2807], ["O", "2d", "1/3", "2/3", 0.6277], ["S", "1a", 0, 0, 0]], "relaxed_in": "r²SCAN", "starting_structure": "a measured one from the Crystallography Open Database"}, "notes_on_the_results": {"notes": ["G₀W₀ from PBE, by the DFT code, on the structure that r²SCAN relaxed in the DFT code, with the screening's full dependence on frequency and without spin–orbit coupling or phonons. G₀W₀'s gap includes the effect of the self-energy's off-diagonal terms.", "Band gap by G₀W₀: 4.42 eV, indirect, from A to K. The least direct gap is 4.74 eV, at Γ.", "In PBE, G₀W₀'s two edge states lie 3.05 eV apart. With bare exact exchange in place of PBE's exchange and correlation they would lie 11.2 eV apart, so screening and the bands' mixing together take back 6.8 eV. The quasiparticles' weights Z are 0.77 at the top and 0.80 at the bottom.", "Convergence: 72 k-points, with the screening and the empty bands cut off at 100 eV, give an unconverged 4.48 eV between the two states that form the edges once the basis is corrected, but before the bands mix. Extrapolating the mesh, from 24 and 72 points, changes that by 0.00 eV. The DFT code's own correction for the incomplete basis, taken from two further runs on that finer mesh, one without it and one with it and with the program's own choice of bands and screening cutoff, changes it by +0.08 eV. The self-energy's off-diagonal terms, which let the bands mix, are from one more run on that mesh, with more bands, and change the gap by −0.15 eV. The numerical error is about ±0.25 eV, mostly from the basis. That error's share from the basis isn't measured for this crystal, but is taken as 40% of the correction, and at least 0.25 eV. That of the mixing is taken as 1% of the gap.", "PBE can mix the empty f levels of La with the d levels, which the off-diagonal terms can undo. The weights Z, the gaps between the same states and any remark on the bands' order are for the states before they mix. The compact f levels of La converge very slowly with the basis in GW, so where they form a band edge, the gap rests on the DFT code's correction for that basis, and may be off by a few tenths of an eV. Spin–orbit coupling narrows r²SCAN's gap by 0.04 eV.", "The self-energy's off-diagonal terms, which G₀W₀ usually leaves out, are included here. On their run's k-mesh, the off-diagonal terms narrow G₀W₀'s least direct gap by 0.43 eV."], "on_the_method": {"caveats": ["PBE can mix the empty f levels of La with the d levels, which the off-diagonal terms can undo. The weights Z, the gaps between the same states and any remark on the bands' order are for the states before they mix. The compact f levels of La converge very slowly with the basis in GW, so where they form a band edge, the gap rests on the DFT code's correction for that basis, and may be off by a few tenths of an eV.", "The self-energy's off-diagonal terms, which G₀W₀ usually leaves out, are included here.", "The numerical error is about ±0.25 eV, mostly from the basis. That error's share from the basis isn't measured for this crystal, but is taken as 40% of the correction, and at least 0.25 eV. That of the mixing is taken as 1% of the gap."], "uncertainty_of_the_calculation": {"band gap": "0.25 eV"}}}, "run_times": {"this_calculation": ["G₀W₀@PBE quasiparticle energies with their ground state, 2 runs (5 atoms, 246 bands, 100 eV screening cutoff): 44 s (24 k-points) and 3.2 min (72 k-points) on 4 vCPUs.", "G₀W₀@PBE quasiparticle energies without the basis correction, with their ground state (5 atoms, 72 k-points, 246 bands, 100 eV screening cutoff): 39 s on 4 vCPUs (Intel Xeon).", "G₀W₀@PBE quasiparticle energies with the basis correction, with their ground state (5 atoms, 72 k-points, 183 bands, 100 eV screening cutoff): 38 s on 4 vCPUs (Intel Xeon).", "G₀W₀@PBE quasiparticle energies with the basis correction and off-diagonal terms, with their ground state (5 atoms, 72 k-points, 224 bands, 100 eV screening cutoff): 76 s on 4 vCPUs (Intel Xeon).", "r²SCAN single point with band energies (5 atoms, 144 k-points, bands at 9 k-points): 4 s on 4 vCPUs (Intel Xeon).", "r²SCAN+SOC single point with band energies (5 atoms, 144 k-points, with a search for the band edges over many further k-points): 4 s on 16 vCPUs (AMD EPYC).", "Together these used 27 vCPU-minutes."]}}